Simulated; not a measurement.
{"series": "on hydroxylated wurtzite ZnO(0001), with 5.6 bridging OH per nm²: MCl₄ binds at O–H and loses Cl as HCl", "what_changes": "the central atom M", "about": "These values are gathered from the members' own records, and the series may have further members that aren't given here. A pair of members is compared in the methods that have both. The methods disagree on it if two put it in opposite orders, each by more than any stated margin, and it's otherwise too close to tell if one is within that margin. Signs are counted likewise. A percentage is null where the mean size is within the margin. Agreement between methods doesn't show that they're right.", "quantities": [{"quantity": "the largest rise on the whole way from the reactants to the products, any desorption included, in eV", "methods_and_checks": ["Plane-wave PAW DFT on slabs in VASP 6.6.1, with no zero-point terms. A learned potential proposed the structures, r²SCAN+rVV10 converged them, and any other method is a single point on those. This sort of step missed our check against measurements. Against 4 measured apparent activation energies, of silanes with silica's OH and of water with Al–CH₃, with zero-point terms added, r²SCAN+rVV10 was off by 0.27 eV on average (31% of their mean size), and too low in 2. On the same structures the error was 0.26 eV (30%) in HSE06-D3(BJ), 0.28 eV (33%) in rev-vdW-DF2, 0.48 eV (56%) in RPBE. Of 5 differences over 0.3 eV between those cases, r²SCAN+rVV10 had the right sign in 3, and was off by 0.45 eV (55%) on average. One reference was measured in supercritical CO₂, and one is our slope through two measured rates. No barrier of a metal precursor, or on a nitride, was checked. As a rough test of energies, one molecule's ligand exchanges in r²SCAN+rVV10 released this share of a whole cycle's measured heat, which includes the film's condensation: 72% for Al₂O₃. These checks, and any counts of repeated searches, are from calculations in our DFT code, another code. On our DFT code's structures for 81 cases, VASP's barriers and energies differed from that code's by a mean 0.016 eV in r²SCAN+rVV10 (1.4% of their mean size), by 0.009 eV or less in HSE06-D3(BJ) and RPBE (under 1%), and by 0.031 eV in rev-vdW-DF2 (3%). In the 38 quickest of 64 cases that were repeated whole, r²SCAN+rVV10's values differed by a median 0.013 eV (1%). But three of those searches ended with another path or site, and had values up to fourfold, or 1.5 eV, apart. RPBE has no dispersion term, so can put a state that dispersion binds, as it does a large adsorbed molecule, far too high. The methods' agreement is therefore also counted without it."], "members": [{"member": "Si", "note": "Its own record lists a doubt.", "r²SCAN+rVV10": 1.4, "HSE06-D3(BJ)": 1.42, "rev-vdW-DF2": 1.25, "RPBE": 0.76}, {"member": "Sn", "note": "Its own record lists a doubt. Its barrier is out of a deeper well, in which a ligand has passed to the surface.", "r²SCAN+rVV10": 2.15, "HSE06-D3(BJ)": 2.19, "rev-vdW-DF2": 1.94, "RPBE": 1.43}, {"member": "Ti", "note": "No path was found."}], "agreement": {"margin": 0.03, "all methods but RPBE": {"on_each_member's_sign": {"agree": 2, "disagree": 0}, "on_each_pair's_order": {"agree": 1, "disagree": 0}}, "all methods": {"on_each_member's_sign": {"agree": 2, "disagree": 0}, "on_each_pair's_order": {"agree": 1, "disagree": 0}}, "HSE06-D3(BJ) against r²SCAN+rVV10": {"on_each_member's_sign": {"agree": 2, "disagree": 0}, "on_each_pair's_order": {"agree": 1, "disagree": 0}, "mean_difference": 0.03, "mean_absolute_difference_as_percent_of_the_mean_size": 1.7, "mean_absolute_difference_in_changes_between_members_as_percent_of_their_mean_size": 2.7}, "rev-vdW-DF2 against r²SCAN+rVV10": {"on_each_member's_sign": {"agree": 2, "disagree": 0}, "on_each_pair's_order": {"agree": 1, "disagree": 0}, "mean_difference": -0.18, "mean_absolute_difference_as_percent_of_the_mean_size": 10.1, "mean_absolute_difference_in_changes_between_members_as_percent_of_their_mean_size": 8.0}, "RPBE against r²SCAN+rVV10": {"on_each_member's_sign": {"agree": 2, "disagree": 0}, "on_each_pair's_order": {"agree": 1, "disagree": 0}, "mean_difference": -0.68, "mean_absolute_difference_as_percent_of_the_mean_size": 38.3, "mean_absolute_difference_in_changes_between_members_as_percent_of_their_mean_size": 10.7}}}, {"quantity": "the adsorption energy, in eV", "methods_and_checks": ["Plane-wave PAW DFT on slabs in VASP 6.6.1, with no zero-point terms. A learned potential proposed the structures, r²SCAN+rVV10 converged them, and any other method is a single point on those. This sort of step missed our check against measurements. Against 4 measured apparent activation energies, of silanes with silica's OH and of water with Al–CH₃, with zero-point terms added, r²SCAN+rVV10 was off by 0.27 eV on average (31% of their mean size), and too low in 2. On the same structures the error was 0.26 eV (30%) in HSE06-D3(BJ), 0.28 eV (33%) in rev-vdW-DF2, 0.48 eV (56%) in RPBE. Of 5 differences over 0.3 eV between those cases, r²SCAN+rVV10 had the right sign in 3, and was off by 0.45 eV (55%) on average. One reference was measured in supercritical CO₂, and one is our slope through two measured rates. No barrier of a metal precursor, or on a nitride, was checked. As a rough test of energies, one molecule's ligand exchanges in r²SCAN+rVV10 released this share of a whole cycle's measured heat, which includes the film's condensation: 72% for Al₂O₃. These checks, and any counts of repeated searches, are from calculations in our DFT code, another code. On our DFT code's structures for 81 cases, VASP's barriers and energies differed from that code's by a mean 0.016 eV in r²SCAN+rVV10 (1.4% of their mean size), by 0.009 eV or less in HSE06-D3(BJ) and RPBE (under 1%), and by 0.031 eV in rev-vdW-DF2 (3%). In the 38 quickest of 64 cases that were repeated whole, r²SCAN+rVV10's values differed by a median 0.013 eV (1%). But three of those searches ended with another path or site, and had values up to fourfold, or 1.5 eV, apart. RPBE has no dispersion term, so can put a state that dispersion binds, as it does a large adsorbed molecule, far too high. The methods' agreement is therefore also counted without it."], "members": [{"member": "Si", "note": "Its own record lists a doubt.", "r²SCAN+rVV10": -1.85, "HSE06-D3(BJ)": -2.02, "rev-vdW-DF2": -1.62, "RPBE": -0.29}, {"member": "Sn", "note": "Its own record lists a doubt. Its barrier is out of a deeper well, in which a ligand has passed to the surface.", "r²SCAN+rVV10": -3.01, "HSE06-D3(BJ)": -3.15, "rev-vdW-DF2": -2.59, "RPBE": -1.34}], "agreement": {"margin": 0.03, "all methods but RPBE": {"on_each_member's_sign": {"agree": 2, "disagree": 0}, "on_each_pair's_order": {"agree": 1, "disagree": 0}}, "all methods": {"on_each_member's_sign": {"agree": 2, "disagree": 0}, "on_each_pair's_order": {"agree": 1, "disagree": 0}}, "HSE06-D3(BJ) against r²SCAN+rVV10": {"on_each_member's_sign": {"agree": 2, "disagree": 0}, "on_each_pair's_order": {"agree": 1, "disagree": 0}, "mean_difference": -0.155, "mean_absolute_difference_as_percent_of_the_mean_size": 6.4, "mean_absolute_difference_in_changes_between_members_as_percent_of_their_mean_size": 2.6}, "rev-vdW-DF2 against r²SCAN+rVV10": {"on_each_member's_sign": {"agree": 2, "disagree": 0}, "on_each_pair's_order": {"agree": 1, "disagree": 0}, "mean_difference": 0.325, "mean_absolute_difference_as_percent_of_the_mean_size": 13.4, "mean_absolute_difference_in_changes_between_members_as_percent_of_their_mean_size": 16.4}, "RPBE against r²SCAN+rVV10": {"on_each_member's_sign": {"agree": 2, "disagree": 0}, "on_each_pair's_order": {"agree": 1, "disagree": 0}, "mean_difference": 1.61, "mean_absolute_difference_as_percent_of_the_mean_size": 66.5, "mean_absolute_difference_in_changes_between_members_as_percent_of_their_mean_size": 9.5}}}, {"quantity": "the reaction energy, in eV", "methods_and_checks": ["Plane-wave PAW DFT on slabs in VASP 6.6.1, with no zero-point terms. A learned potential proposed the structures, r²SCAN+rVV10 converged them, and any other method is a single point on those. This sort of step missed our check against measurements. Against 4 measured apparent activation energies, of silanes with silica's OH and of water with Al–CH₃, with zero-point terms added, r²SCAN+rVV10 was off by 0.27 eV on average (31% of their mean size), and too low in 2. On the same structures the error was 0.26 eV (30%) in HSE06-D3(BJ), 0.28 eV (33%) in rev-vdW-DF2, 0.48 eV (56%) in RPBE. Of 5 differences over 0.3 eV between those cases, r²SCAN+rVV10 had the right sign in 3, and was off by 0.45 eV (55%) on average. One reference was measured in supercritical CO₂, and one is our slope through two measured rates. No barrier of a metal precursor, or on a nitride, was checked. As a rough test of energies, one molecule's ligand exchanges in r²SCAN+rVV10 released this share of a whole cycle's measured heat, which includes the film's condensation: 72% for Al₂O₃. These checks, and any counts of repeated searches, are from calculations in our DFT code, another code. On our DFT code's structures for 81 cases, VASP's barriers and energies differed from that code's by a mean 0.016 eV in r²SCAN+rVV10 (1.4% of their mean size), by 0.009 eV or less in HSE06-D3(BJ) and RPBE (under 1%), and by 0.031 eV in rev-vdW-DF2 (3%). In the 38 quickest of 64 cases that were repeated whole, r²SCAN+rVV10's values differed by a median 0.013 eV (1%). But three of those searches ended with another path or site, and had values up to fourfold, or 1.5 eV, apart. RPBE has no dispersion term, so can put a state that dispersion binds, as it does a large adsorbed molecule, far too high. The methods' agreement is therefore also counted without it."], "members": [{"member": "Si", "note": "Its own record lists a doubt.", "r²SCAN+rVV10": -1.28, "HSE06-D3(BJ)": -1.42, "rev-vdW-DF2": -1.11, "RPBE": -0.46}, {"member": "Sn", "note": "Its own record lists a doubt. Its barrier is out of a deeper well, in which a ligand has passed to the surface.", "r²SCAN+rVV10": -1.35, "HSE06-D3(BJ)": -1.47, "rev-vdW-DF2": -1.13, "RPBE": -0.19}, {"member": "Ti", "note": "Its own record lists a doubt.", "r²SCAN+rVV10": -2.71, "HSE06-D3(BJ)": -3.13, "rev-vdW-DF2": -2.48, "RPBE": -1.78}], "agreement": {"margin": 0.03, "all methods but RPBE": {"on_each_member's_sign": {"agree": 3, "disagree": 0}, "on_each_pair's_order": {"agree": 2, "disagree": 0, "too_close_to_tell": 1}}, "all methods": {"on_each_member's_sign": {"agree": 3, "disagree": 0}, "on_each_pair's_order": {"agree": 2, "disagree": 1}}, "HSE06-D3(BJ) against r²SCAN+rVV10": {"on_each_member's_sign": {"agree": 3, "disagree": 0}, "on_each_pair's_order": {"agree": 3, "disagree": 0}, "mean_difference": -0.227, "mean_absolute_difference_as_percent_of_the_mean_size": 12.7, "mean_absolute_difference_in_changes_between_members_as_percent_of_their_mean_size": 21.0}, "rev-vdW-DF2 against r²SCAN+rVV10": {"on_each_member's_sign": {"agree": 3, "disagree": 0}, "on_each_pair's_order": {"agree": 2, "disagree": 0, "too_close_to_tell": 1}, "mean_difference": 0.207, "mean_absolute_difference_as_percent_of_the_mean_size": 11.6, "mean_absolute_difference_in_changes_between_members_as_percent_of_their_mean_size": 4.2}, "RPBE against r²SCAN+rVV10": {"on_each_member's_sign": {"agree": 3, "disagree": 0}, "on_each_pair's_order": {"agree": 2, "disagree": 1}, "mean_difference": 0.97, "mean_absolute_difference_as_percent_of_the_mean_size": 54.5, "mean_absolute_difference_in_changes_between_members_as_percent_of_their_mean_size": 23.8}}}]}